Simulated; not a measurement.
{"formula": "Li2AcPuF8", "space_group": "I-4", "property": "magnetic ground state among collinear orders", "method": {"name": "r²SCAN", "program": "dft", "known_error": "On compounds of Ce, Yb and the actinides in our tests, it told rightly whether a magnet has a net moment or is an antiferromagnet in 29 of 41, and gave moments to 30 of 43 that have no magnetic order."}, "notes": ["The moments are spins alone, and a site's is that within a sphere whose radius is about 0.4 of its atom's shortest bond.", "The values with spin–orbit coupling rest on a further run, with no atom moved and the spins started along c. All the others leave it out. A small change in an actinide's spin doesn't show that the coupling matters little.", "A partly filled 5f shell has several states in r²SCAN, and a calculation can end in one that is up to 0.1 eV per atom above the lowest, with another gap and another ranking of the magnetic orders.", "The moments on plutonium are the spins alone, without the orbital moment, which opposes the spin and is usually as large or larger. The real moments on plutonium, and their order, may be quite different, or they may vanish. With five 5f electrons plutonium's real moment is about 1 μB at most, and with six it is zero, so a larger spin here doesn't mean a larger real moment.", "r²SCAN puts the filled 5f levels of plutonium too high and the empty ones too low, so the real gap may be much wider than r²SCAN's, as it was by 1.5 to 2 eV in our tests of three dioxides.", "With spin–orbit coupling a gap in r²SCAN is usually too narrow, so it needn't be nearer the real one than the gap without."], "caution": "Some of these results are doubtful; see the notes after them.", "values": {"magnetic_order": "ferromagnetic", "kind_of_order_is_decided_in_this_method": false, "net_moment_μB_per_formula_unit": 5.0, "magnetisation_T": 0.35, "site_moments_μB": {"Pu": 4.46}, "with_spin_orbit": {"sizes_of_spin_moments_μB": {"Pu": 4.3}, "net_spin_moment_μB_per_formula_unit": 4.85}, "without_it_on_the_same_k_points": {"sizes_of_spin_moments_μB": {"Pu": 4.46}, "net_spin_moment_μB_per_formula_unit": 5.0}, "list_of_orders": [{"order": "spins opposed in all of the Pu–Pu pairs at 5.31 Å, none at 5.35 Å and half at 6.99 Å", "energy_meV_per_magnetic_atom": -0.3}, {"order": "spins opposed in none of the Pu–Pu pairs at 5.31 Å, all at 5.35 Å and half at 6.99 Å", "energy_meV_per_magnetic_atom": -0.2}, {"order": "spins opposed in none of the Pu–Pu pairs at 5.31 Å, none at 5.35 Å and all at 6.99 Å", "energy_meV_per_magnetic_atom": -0.2}, {"order": "spins opposed in all of the Pu–Pu pairs at 5.31 Å, all at 5.35 Å and half at 6.99 Å", "energy_meV_per_magnetic_atom": -0.2}, {"order": "parallel spins", "energy_meV_per_magnetic_atom": 0}]}, "structure": {"cell": {"a": 5.332, "c": 11.782}, "sites": [["Li", "2a", 0, 0, 0], ["Li", "2c", 0, 0.5, 0.25], ["Ac", "2b", 0, 0, 0.5], ["Pu", "2d", 0, 0.5, 0.75], ["F", "8g", 0.1406, 0.2689, 0.916], ["F", "8g", 0.1585, 0.7713, 0.3263]], "relaxed_in": "r²SCAN", "starting_structure": "a calculated one from the Alexandria database"}, "ground_state": {"method": "r²SCAN", "program": "dft", "energy_above_hull_meV_per_atom": 64}, "notes_on_the_results": {"notes": ["By their coarse meshes of k-points, the list's energies can be several meV off.", "The runs in the list of orders may have filled the orbitals otherwise than the ground state, in which case their energies don't measure only the coupling of its spins.", "The lowest orders that were compared lie within 1 meV per magnetic atom of each other, so in this method the crystal would order only below about 10 K, if at all, unless other pairs of spins couple more strongly.", "The magnetic order is undecided, since the lowest states are too close to rank with confidence. One of them has opposed spins and no net moment, and the values are for another.", "This is the lowest state found from 11 collinear starts. The list's distances and energies, per Pu, are from rougher runs with fewer k-points, on one structure close to the final one. With the two compared states relaxed and with the full k-points, the best other state lies within 0.1 meV per Pu of it.", "Parallel spins gain 244 meV per Pu on leaving the crystal's symmetry, under which the electrons share a degenerate level's orbitals equally. That comes from filling some of those orbitals rather than others, together with the distortion, and mostly from the filling if the atoms hardly move.", "Spin–orbit coupling, which the search of orders leaves out, splits an f shell's levels by itself, so the real crystal may gain nothing by distorting.", "A distortion to a lower symmetry strains the crystal by up to 0.4% and shifts atoms by up to 0.03 Å, which is averaged out in the structure that is given. Before that averaging, Pu has 8 F (4 at 2.37, 2 at 2.40 and 2 at 2.46 Å).", "A run with spin–orbit coupling can settle in several states, so it was started both afresh and from the saved density of a run without the coupling. The start from the density gives the values with the coupling, since it ended 182 meV per Pu atom below the fresh start, which had a gap of 0.15 eV. These starts can't rule out a still lower state. Each run that read the density was on the DFT code, and its time includes a repeat of the run that saved it."]}}